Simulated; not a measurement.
{"formula": "Mg2CdTeSe2", "space_group": "Cmc2_1", "property": "barrier to an ion's migration", "of": {"ion": "Mg", "charge": 2, "mechanism": "vacancy", "path": "the easiest that leads in all three directions"}, "method": {"name": "r²SCAN+rVV10 in a supercell, on paths from nudged elastic bands in the learned potential PET-MAD", "program": "The DFT code, with UPET 0.3.1 and ASE 3.30 for the paths", "known_error": "For doubly charged ions in crystals without moments we have compared only four barriers with measurements, which plain r²SCAN missed by 0.1 to 0.3 eV, three of them too low."}, "notes": ["The barrier is the least energy, above the lowest form of one isolated vacancy, at which the hops that were found join into one network in three directions. The energy to make the vacancy, its binding to other defects, and zero-point motion are left out.", "The supercell has 48 atoms and repeats every 10.3 Å, with the crystal's lattice held. The vacancy is made by removing Mg²⁺, against a uniform background charge, so no polaron goes with it.", "The potential's own figures and the size corrections come from structures that the learned potential PET-MAD relaxed and DFT didn't. The potential was trained on r²SCAN, and has no notion of charge.", "Each energy has its own size correction, for the strain between the defect and its periodic copies, which the potential finds in a cell of 288 atoms. By a sum over point charges, the charge's interaction with its copies makes the barrier too high by about 0.4 eV divided by the static permittivity, which wasn't calculated.", "The search follows a limited number of forms and hops, and can miss a lower path.", "Fixed settings of the search for hops, unless a run says otherwise: BFGS relaxes the defect's forms to 0.015 eV/Å or for 150 steps, whichever comes first. Each hop is first relaxed halfway along, in up to 5 of the roomiest ways past the atoms in between. Only hops that may bear on a barrier, and a few more, get a band, by one of those ways. Another way gets one only if its middle lies below that band's top, so a lower way can be missed. A band starts with 5 to 9 images between its ends, and has springs of 1 eV/Å² and the improved tangent. FIRE moves it to 0.3 eV/Å or for 25 steps, and then, with its top image climbing and looser limits for the others, to 0.04 eV/Å or for 80 steps. A band that passes a resting place is split there. A top image that hasn't settled is then moved on its own, by BFGS. A hop is given up if its ends relax to other places, if over 0.12 eV/Å is left on its top image, or if an atom jumps over 2.2 Å between images. In a larger cell BFGS relaxes each form and saddle to 0.01 eV/Å or for 110 steps, with a saddle kept from moving along its unstable mode, or along its band if none is found. It counts as lost there if its fastest atom's distance to one of its 4 nearest neighbours changes by over 0.3 Å. Any band still running 120 minutes into the search is stopped, and so is any relaxation at 180 minutes.", "Fixed settings of the denser bands in PET-MAD: up to 12 hops that still have no saddle, and may decide the easiest path or the barrier that was asked for, get such bands from two starts, and keep the lower. Those have 7 to 35 images between their ends, whatever number the run has set, and springs of 5 eV/Å². FIRE moves them whole for up to 250 steps, and only then do their top images climb, by BFGS. They are given up 220 minutes into the search, and in this potential the search's other two limits on time are 180 minutes longer than usual.", "Fixed settings of DFT's correction of a hop: it takes up to 10 quasi-Newton steps, which start from the potential's force constants and move no atom over 0.2 Å. They end once the next is predicted to change the energy by under 0.02 eV, or 0.06 after the last that is allowed, and that change is added. A saddle whose first forces reach 0.15 eV/Å (rms) is also tested by a step off it, if any step is left.", "The values leave out spin–orbit coupling.", "The remaining notes are on the crystal's structure and ground state.", "The gap in r²SCAN+rVV10 is typically 20 to 30% too narrow, by our tests.", "With spin–orbit coupling a gap in r²SCAN+rVV10 is usually too narrow, so it needn't be nearer the real one than the gap without."], "structure": {"cell": {"a": 13.077, "b": 7.498, "c": 7.064}, "sites": [["Mg", "8b", 0.1778, 0.156, 0], ["Cd", "4a", 0, 0.3163, 0.4743], ["Te", "4a", 0, 0.3206, 0.8734], ["Se", "8b", 0.1733, 0.1613, 0.3641]], "relaxed_in": "r²SCAN+rVV10", "starting_structure": "a calculated one from the Alexandria database"}, "values": {"barrier_in_all_three_directions_eV": 1.14, "hops_calculated_in_DFT": [{"between": "two Mg sites", "length_Å": 4.25, "saddle_above_the_lowest_form_eV": 0.91}, {"between": "two Mg sites", "length_Å": 4.24, "direction": "in the bc plane", "saddle_above_the_lowest_form_eV": 0.92}, {"between": "two Mg sites", "length_Å": 4.65, "direction": "along a", "saddle_above_the_lowest_form_eV": 1.14}], "neighbours_of_the_moving_ion": {"at_the_limiting_saddle": "1 Te at 2.71 Å and 4 Se at 2.87 to 2.98 Å", "nearest_other_atom_there": "Cd at 3.19 Å", "nearest_Te_there_had_they_not_moved": "2.57 Å", "nearest_Te_when_it_is_on_its_lattice_site": "1 at 2.78 Å"}, "size_correction_in_the_barrier_eV": -0.03, "by_the_learned_potential_alone": {"barrier_in_all_three_directions_eV": 1.17, "energies_along_the_limiting_hop_without_size_correction_eV": [0.01, 0.18, 0.64, 0.98, 1.14, 1.2, 1.15, 1.0, 0.66, 0.22, 0.01], "limiting_hop_bows_by_Å": 1.2}}, "ground_state": {"method": "r²SCAN+rVV10", "program": "dft", "energy_above_hull_meV_per_atom": 57, "magnetic_order": "none"}, "notes_on_the_results": {"notes": ["On the potential's vacancy and saddle, r²SCAN+rVV10 found forces of 0.08 eV/Å (rms). Relaxing them in r²SCAN+rVV10 moved atoms by up to 0.07 Å. That took 1 step for the vacancy and 1 step for the saddle.", "Of 6 candidate hops, the potential has a finished band for 4. With no correction for the cell's size, it has the limiting hop's top at 1.20 eV. The lowest hop that this calculation left to the potential is one of 4.20 Å in the ab plane, with its top at 0.69 eV. Those with no finished band include one of 6.29 Å, whose roughly relaxed middle lies at 1.83 eV.", "The easiest path, which crosses the crystal along b, takes 0.74 eV, by a calculation that rests partly on structures which only the potential relaxed.", "In the supercell the potential has 0.69 eV for the saddle that limits its own easiest path, and on the same structures, with no atom moved, a second potential, PET-OMat, has 0.62 eV."]}, "run_times": {"this_property": ["The learned potential PET-MAD, relaxations and nudged elastic bands for a vacancy's hops, then single points of the smaller cell in PET-OMat (47 atoms, at least 4 paths, minima and saddles relaxed again with 287 atoms): 3.7 min on 16 vCPUs (AMD EPYC).", "The learned potential PET-MAD, finite-difference Hessian to precondition DFT's steps, 4 runs (47 atoms): 19 to 28 s each on 4 vCPUs, summing to 87 s.", "r²SCAN+rVV10 single point, 8 runs (47 atoms, 1 k-point, charged cell): 16 to 65 s each on 4 vCPUs, summing to 7.0 min.", "Together these used 93 vCPU-minutes."]}}